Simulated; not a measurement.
{"formula": "Zr3InN", "space_group": "R-3c", "property": "orbital make-up of the electronic states", "method": {"name": "r²SCAN, with Löwdin's projections of the states", "program": "our DFT code", "known_error": "In our tests on 61 crystals, our DFT code and VASP agreed within 0.05 eV on a centre and 1 point on a share nine times in ten, but another choice of orbitals often changes a share by 10 to 60% of itself, and typically moves a centre by 0.1 eV, or by 0.3 for an early metal's d and 0.7 for a metal's p."}, "notes": ["Our DFT code projects the states on free atoms' orbitals, made orthogonal by Löwdin's method, and our own script averages over energy, so counts and shares are approximate.", "A shell's centre is the mean energy of the middle 80% of its filled states, over all its element's atoms, and its marks are the means around their 10% and 90% points. Its count includes its share of the bonds, so a formally empty shell has one too.", "What a shell has below the lowest energy that is counted, as in the 2s bands of N, O and F, is left out, so its count can be short.", "Energies are from the Fermi level, and states are counted down to −12 eV, or −17 for In 5s. A shell may have gaps between its marks, so its centre is a mean and needn't be a level. Weight in a distant band can pull a mark far out, and the centre too.", "Densities of states are of both spins, and are converged to about 5%, except beside narrow peaks and in dips. Those at the Fermi level are averaged over about 0.1 eV, so beside a steep edge they take in its tail.", "The rest of the states lies in shells that aren't named, such as most elements' outer s, or in no orbital, as between the atoms. Most metals' empty p shells aren't projected on, so their neighbours' counts and shares take in part of that weight.", "These states are calculated without spin–orbit coupling, which would split In 5p."], "structure": {"cell": {"a": 6.461, "c": 15.208}, "sites": [["Zr", "18e", 0.4722, 0, 0.25], ["In", "6a", 0, 0, 0.25], ["N", "6b", 0, 0, 0]], "relaxed_in": "r²SCAN", "starting_structure": "a calculated one from the Alexandria database"}, "values": {"filled_shells": {"Zr 4d": {"electrons_per_atom": 2.9, "centre_eV": -2.34, "lower_mark_eV": -5.9, "upper_mark_eV": -0.4}, "In 5s": {"electrons_per_atom": 1.1, "centre_eV": -6.69, "lower_mark_eV": -7.4, "upper_mark_eV": -5.1}, "In 5p": {"electrons_per_atom": 2.5, "centre_eV": -2.65, "lower_mark_eV": -4.3, "upper_mark_eV": -1.7}, "N 2p": {"electrons_per_atom": 4.1, "centre_eV": -5.17, "lower_mark_eV": -6.4, "upper_mark_eV": -3.8}}, "states_at_the_fermi_level_per_eV_per_atom": 0.59, "mean_states_per_eV_per_atom_in_ranges_from_the_fermi_level": {"−1.5 to 0 eV": 0.48, "−0.3 to 0 eV": 0.48, "0 to 0.3 eV": 1.06, "0 to 1.5 eV": 0.81}, "shares_at_the_fermi_level_percent": {"Zr 4d": 83, "In 5p": 7, "N 2p": 4, "In 5s": 1, "the rest": 6}, "states_at_the_fermi_level_per_eV_per_atom_of_its_element": {"Zr 4d": 0.82, "In 5s": 0.016, "In 5p": 0.2, "N 2p": 0.11}}, "ground_state": {"method": "r²SCAN", "program": "our DFT code", "energy_above_hull_meV_per_atom": 93, "magnetic_order": "none"}, "notes_on_the_results": {"notes": ["Within 1.5 eV of the Fermi level the density of states, per eV and atom and averaged over about 0.1 eV, is highest (1.23) at +0.30 eV. It stays above half of that from +0.03 to +0.88 eV. Within 1.5 eV of the Fermi level it is lowest (0.35) at −1.40 eV.", "The remaining notes are on the crystal's structure and ground state.", "The crystal lies 93 meV per atom above another structure of this formula, one built by analogy with a form of Zr₃AlN, in space group Cmcm."]}, "run_times": {"this_property": ["Our DFT code, r²SCAN single point with density of states (10 atoms, 7×7×7 k-mesh, 13×13×13 k-mesh for the density of states): 12 s on 16 vCPUs (AMD EPYC)."]}}